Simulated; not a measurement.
{"property": "capture of carriers at a defect's level", "host": "bixbyite In₂O₃", "formula": "In2O3", "space_group": "Ia-3", "defect": "an interstitial F next to an interstitial F", "symbol": "F_i–F_i", "level": "(-1/-2)", "series": ["Capture at the levels of F_i–F_i in bixbyite In₂O₃", "Capture at the (-1/-2) level of F_i in bixbyite In₂O₃, alone and with a neighbouring defect"], "method": "Every value is calculated by DFT, and not measured, in our plane-wave PAW DFT code. Each is under its method's name: the screened hybrid HSE06; DD-r²SCAN, which is r²SCAN with a share of 1/ε∞ = 0.232 of unscreened exact exchange; the middle-range hybrid HISS; or plain r²SCAN, whose gap is too narrow. The cell has 160 sites, on r²SCAN's lattice, with one mean-value k-point and smooth cutoffs centred on 510 eV (HSE06 and HISS) and 570 eV (DD-r²SCAN and r²SCAN). Each charge's start came from a search of many sites, shapes and spins in r²SCAN and HSE06, on an earlier build. HSE06 relaxed those starts. To find two states that a downhill path joins, one charge's structure is then given the other charge and relaxed. Each method relaxed both states at those spins, and followed each along the line through the minima, with closed shells kept unpolarised. Lower electronic states were searched for at both minima's structures, and not at the other points. The points take a looser SCF tolerance than the default, which moved a test's energy by under 0.2 meV. Where the carrier leaves its orbital on the defect, the difference of the two curves is extended as a straight line. Levels have Kumagai and Oba's correction (Phys. Rev. B 89, 195205), and count from that method's own band edges. The ions beyond the cell are added, as a second vibration that a point charge displaces, to the relaxation energies, Huang–Rhys factors, light, barriers and cross-sections. Cross-sections follow Alkauskas, Yan and Van de Walle (Phys. Rev. B 90, 075202), on each method's anharmonic curves. All take HSE06's electron–phonon coupling with the bands within 26 meV of the edge, uncorrected for the cell's charge, and a point charge's Sommerfeld factor at HSE06's harmonic mean mass. That analysis is by our own code. There is no spin–orbit coupling, dispersion term, vibrational entropy or narrowing of the gap by vibrations.", "lab_check": {"result": "This kind missed most of the marks that were set before it was compared with measurements. Only its levels passed. The figures are HSE06's, mostly for Si, Ge and GaN, and no gate oxide or silicon nitride was checked.", "levels": "Passed in HSE06 and DD-r²SCAN, and missed in the other two. 55 of 57 were found, and missed by 0.13 eV on average (10% of the gap), and by up to 0.67. DD-r²SCAN's missed by 0.13, HISS's by 0.18 and r²SCAN's by 0.28. Differences within a host missed by 0.14 eV, which is 90% of their mean size, though those over 0.2 eV had the right sign in 93% of pairs. The only three in oxides (Ga₂O₃ and ZnO) were all about 0.4 eV too shallow (34 to 71% of their depth). HSE06's gaps of GaN and AlN are 8% too narrow, and the other hybrids' 5 to 16% too wide. Oxides' gaps may be further off.", "relaxation_energies": "Missed. 20 were too large by 0.17 eV on average (53% of the measured mean), as an offset and not a factor, and the other hybrids' were larger still. In GaN about 0.07 eV of that comes from how the measured ones are defined. Changes within a host were good to 28%, and those over 0.1 eV had the right sign in 96% of pairs. Ten phonon energies were 37% too low, largely as they leave out the ions beyond the cell.", "light": "Missed. All 16 energies were too low, by 0.45 eV on average (17%; DD-r²SCAN's missed by 12% and HISS's by 11%) and by up to 1.3 in ZnO, though changes over 0.2 eV within a host all had the right sign. Ten widths in GaN were within 11% on average, but their order was unreliable.", "cross_sections": "Missed badly. 30 of 44 got a value. The 16 that release under three times their relaxation energy were off by a median factor of 10, and by up to 10⁵. The other 14 were off by a median factor of about 6,000, and by up to 10¹⁰ or more, nearly all too low, as were all 7 at attractive centres.", "barriers": "Missed. The cross-sections' own had a value for only 11, which missed by 0.02 eV on average, or as much as their size. Of the 16 classical barriers on the curves, 8 were under 0.1 eV, and the rest were 0.12 to 2.3 eV. So a high barrier or a small cross-section here doesn't show that the real capture is slow."}, "known_error": "A random sample, of 69 levels of 25 defects, was repeated in HSE06 in a cell about twice as large, at one k-point. In gaps over 2 eV the levels moved by 0.3% of the gap on average, the relaxation energies by 1.5% of their mean and the barriers by 5% of theirs. In narrower gaps those were 1.3%, 7% and 27%, the last mostly in a few cases. Cross-sections typically moved under twofold, but at worst by over 10⁵ (in Ge). By the later, fuller set of those repeats, about one in nine distances between the minima, and one in seven Huang–Rhys factors, moved by 10% or more. Searching 26 crossings in all coordinates changed their barriers by about 20% of their mean, and lowered 5 by over 0.1 eV. In a small cell, VASP's HSE06 repeated 172 sums of the two relaxation energies to 0.3% of their mean in the wider gaps, and to 0.5% in the narrower. In one more it ended in another electronic state, and was 55% higher. A barrier that rests on an extended curve is rough. Searching 61 defects again, with three times the random moves, found a lower state at 7 of their 183 stable charges (4%).", "definitions": "Q is the mass-weighted distance along the straight line from the higher charge's minimum (x = 0) to the lower's (x = 1). A charge's relaxation energy is its energy at the other's structure above its own minimum. Its phonon energy is from the cell's curvature along Q about that minimum, and its Huang–Rhys factor counts the phonons in its relaxation. A barrier on the curves is the least classical energy at which the two states meet, with the carrier at its band's edge. Tunnelling or a crossing off the line can make a real activation energy far lower, and a repulsive centre's field adds to it. Marcus's is (released − λ)²/4λ, for the mean relaxation energy λ, where the two are within twofold. A capture is inverted if it releases more than the final charge's relaxation energy. Light's energies are vertical ones, between the level and that band's edge. They're given where they lie in the gap and both charges keep the carrier on the defect, and don't show that it glows. A width is at half height, for a Gaussian. It takes one vibration along the line for all those in the cell, and so is narrower than they would give wherever soft and stiff ones both take part. A cross-section is for direct capture by many phonons alone, into one final structure, and is the coefficient over √(3kT/m), with the density-of-states mass. It leaves out capture through excited or hydrogen-like states, other vibrations, Auger capture and light, so a real one can be far larger. The carrier is taken to be in its band, though many oxides trap holes by themselves. A host's atom between the sites, with an empty site beside it, has sometimes just swung aside by about 1 Å, with its bonds whole. A small v is a vacancy.", "notes_with_values_in_HSE06_unless_they_name_another_method": ["In this host HSE06 traps a hole with no defect, about 0.12 eV from its band's edge. So a defect binds one only by as much as its level is deeper than that.", "Some of these results are doubtful; see the notes after them."], "band_gap_eV": {"HSE06": 2.6, "DD-r²SCAN": 3.52, "HISS": 3.55, "r²SCAN": 1.67}, "level_above_valence_band_eV": {"HSE06": 1.39, "DD-r²SCAN": 1.96, "HISS": 1.95, "r²SCAN": 0.69}, "distance_between_the_minima_u½Å": {"HSE06": 5.59, "DD-r²SCAN": 5.52, "HISS": 5.38, "r²SCAN": 5.62}, "longest_move_of_an_atom_Å": {"HSE06": 0.67, "DD-r²SCAN": 0.65, "HISS": 0.62, "r²SCAN": 0.68}, "part_of_each_relaxation_energy_from_ions_beyond_the_cell_eV": 0.22, "states": [{"charge": -1, "net_spin_μB": 1, "structure_in_HSE06": "One F lies between the sites, with 3 In at 2.13 to 2.58 Å and 4 O at 2.31 to 2.71 Å. One F lies between the sites, with 4 In at 2.19 to 2.55 Å and 6 O at 2.45 to 2.63 Å. Those two atoms are 5.29 Å apart. Of the host's other atoms, these have drawn apart: In–O from 2.21 to 3.20 Å.", "relaxation_is_a_rough_one_from_an_extended_curve_in": "r²SCAN", "relaxation_energy_eV": {"HSE06": 1.04, "DD-r²SCAN": 1.29, "HISS": 1.49, "r²SCAN": 0.9}, "phonon_energy_meV": {"HSE06": 21, "DD-r²SCAN": 22, "HISS": 23, "r²SCAN": 19}, "Huang_Rhys_factor": {"HSE06": 42.0, "DD-r²SCAN": 52.0, "HISS": 59.0, "r²SCAN": 39.0}}, {"charge": -2, "net_spin_μB": 0, "structure_in_HSE06": "One F lies between the sites, with 4 In at 2.22 to 2.44 Å and 6 O at 2.45 to 2.56 Å. One F lies between the sites, with 4 In at 2.22 to 2.44 Å and 6 O at 2.45 to 2.56 Å. Those two atoms are 5.49 Å apart.", "relaxation_energy_eV": {"HSE06": 1.58, "DD-r²SCAN": 1.62, "HISS": 1.65, "r²SCAN": 1.43}, "phonon_energy_meV": {"HSE06": 24, "DD-r²SCAN": 25, "HISS": 24, "r²SCAN": 24}, "Huang_Rhys_factor": {"HSE06": 59.0, "DD-r²SCAN": 60.0, "HISS": 62.0, "r²SCAN": 53.0}}], "electron_capture": {"reaction": "F_i–F_i(-1) + e⁻ → F_i–F_i(-2)", "centre": "repulsive", "energy_released_eV": {"HSE06": 1.21, "DD-r²SCAN": 1.55, "HISS": 1.6, "r²SCAN": 0.98}, "barrier_on_the_curves_eV": {"HSE06": 0.03, "DD-r²SCAN": 0.0, "HISS": 0.0, "r²SCAN": 0.04}, "Marcus's_barrier_eV": {"HSE06": 0.0, "DD-r²SCAN": 0.0, "HISS": 0.0, "r²SCAN": 0.01}, "absorbed_light_that_frees_the_carrier_eV": {"HSE06": 2.26, "DD-r²SCAN": 2.84, "HISS": 3.09}, "doubts_on_the_cross_section": "The coupling along the line is very weak, as it is where symmetry forbids it, so other vibrations, or a band just past the edge, may carry the capture. In HSE06 and r²SCAN the curves cross close to the minimum at which the coupling was taken, where a coupling that is linear in the move vanishes, so the cross-section may be off tenfold or more, mostly by being too small.", "direct_multiphonon_cross_section_at_300_K_cm²": {"HSE06": 9.5e-20, "r²SCAN": 1.2e-19}, "in_HSE06": {"coupling_eV_per_u½Å": 0.0035, "coupling_taken_at": "F_i–F_i(-1)", "Sommerfeld_factor_at_300_K": 0.035, "coefficient_at_300_K_cm³_per_s": 2.4e-12, "cross_section_cm²": {"150 K": 2.3e-20, "450 K": 1.6e-19}, "its_activation_energy_near_300_K_eV": 0.04}}, "hole_capture": {"reaction": "F_i–F_i(-2) + h⁺ → F_i–F_i(-1)", "centre": "attractive", "energy_released_eV": {"HSE06": 1.39, "DD-r²SCAN": 1.96, "HISS": 1.95, "r²SCAN": 0.69}, "barrier_rests_on_an_extended_curve_in": "HSE06, DD-r²SCAN, HISS and r²SCAN", "barrier_on_the_curves_eV": {"HSE06": 0.0, "DD-r²SCAN": 0.03, "HISS": 0.02, "r²SCAN": 0.02}, "Marcus's_barrier_eV": {"HSE06": 0.0, "DD-r²SCAN": 0.04, "HISS": 0.02, "r²SCAN": 0.05}, "emitted_light_eV": {"HSE06": 0.35, "DD-r²SCAN": 0.68, "HISS": 0.46}, "doubts_on_the_cross_section": "A value over 8.5e-15 cm² passes what s-wave scattering allows at 300 K, so it only shows that the capture is very fast.", "direct_multiphonon_cross_section_at_300_K_cm²": {"HSE06": 9e-13, "DD-r²SCAN": 3e-13, "HISS": 4.3e-13, "r²SCAN": 5.9e-13}, "its_range_among_the_hybrids_in_decades": 0.5, "in_HSE06": {"coupling_eV_per_u½Å": 0.0082, "coupling_taken_at": "F_i–F_i(-1)", "Sommerfeld_factor_at_300_K": 65.0, "coefficient_at_300_K_cm³_per_s": 4.7e-06, "cross_section_cm²": {"150 K": 2.2e-12, "450 K": 5.2e-13}, "its_activation_energy_near_300_K_eV": -0.03}}, "agreement_between_methods": {"the_level_lies": {"in the gap's upper half": "HSE06, DD-r²SCAN and HISS", "in the gap's lower half": "r²SCAN"}, "the_lower_barrier_on_the_curves_is": {"neither, within 0.05 eV or both too high": "HSE06, DD-r²SCAN, HISS and r²SCAN"}, "the_electron's_capture_is": {"not inverted": "HSE06, DD-r²SCAN, HISS and r²SCAN"}, "the_hole's_capture_is": {"inverted": "HSE06, DD-r²SCAN and HISS", "not inverted": "r²SCAN"}, "range_of_λ_among_the_hybrids_as_percent_of_its_mean": 18}, "atoms_in_HSE06": {"orbital_that_takes_the_carrier": "By Löwdin's projections at x = 0.5 and one k-point, which can make like atoms differ, it has 74% on O1 (mostly p), and 3% on the half of the atoms that is furthest from the defect.", "bonds_and_near_distances_that_change_most_Å_from_-1_to_-2": ["In1–O1 3.196 → 2.389", "In8–F1 3.055 → 2.443", "In7–F1 2.582 → 2.231", "In1–O8 2.160 → 2.310", "In9–O1 2.263 → 2.118", "In6–F2 2.553 → 2.442"], "columns": "atom | place at x = 0, in Å from the defect's middle | move to x = 1, in Å | moments at x = 0 and 1, in μB | Bader charges likewise", "nearest_atoms": ["F1 | -0.72 2.55 -0.04 | -0.65 -0.13 0.12 | 0.06 0.00 | -0.79 -0.82", "F2 | 0.72 -2.55 0.04 | 0.03 -0.10 0.03 | 0.00 0.00 | -0.81 -0.82", "In1 | -0.08 0.84 -1.14 | 0.09 0.17 0.19 | 0.00 0.00 | 2.00 2.02", "In2 | -0.42 3.94 1.57 | 0.06 -0.13 -0.07 | 0.01 0.00 | 2.03 2.01", "In3 | -0.30 -1.29 1.51 | 0.02 -0.01 -0.01 | 0.00 0.00 | 2.02 2.02", "In4 | 2.18 -1.61 -1.31 | -0.02 0.00 0.01 | 0.00 0.00 | 2.02 2.01", "In5 | -0.63 -4.07 -0.94 | 0.00 -0.01 0.00 | 0.00 0.00 | 2.01 2.01", "O1 | 1.23 2.60 1.19 | -0.22 -0.20 -0.47 | 0.82 0.00 | -0.77 -1.31", "O2 | -1.63 -2.79 0.68 | 0.01 -0.01 -0.01 | 0.00 0.00 | -1.31 -1.31", "O3 | 0.85 -3.27 -2.30 | 0.00 0.00 0.00 | 0.00 0.00 | -1.30 -1.31", "O4 | 1.31 -0.14 0.13 | 0.02 -0.12 0.05 | 0.01 0.00 | -1.31 -1.31", "O5 | -1.55 1.83 -2.29 | 0.07 -0.01 -0.01 | 0.00 0.00 | -1.30 -1.31", "In6 | 2.16 -4.07 1.50 | -0.01 0.01 -0.01 | 0.00 0.00 | 2.00 2.00", "O6 | -1.99 4.75 0.21 | 0.01 0.04 -0.03 | 0.00 0.00 | -1.30 -1.31", "In7 | -2.79 3.45 -1.31 | -0.01 -0.01 0.01 | 0.00 0.00 | 2.00 2.01", "O7 | 0.84 5.06 0.12 | 0.01 0.02 0.00 | 0.00 0.00 | -1.31 -1.32", "In8 | -2.81 0.96 1.53 | 0.03 0.04 -0.04 | 0.00 0.00 | 1.98 2.00", "In9 | 2.24 3.50 -0.63 | 0.01 -0.01 0.01 | 0.01 0.00 | 1.98 1.97", "O8 | 0.82 -0.46 -2.61 | -0.01 0.03 0.05 | 0.00 0.00 | -1.31 -1.32"]}, "curves_in_HSE06": {"columns": "x | Q in u½Å | the cell's energy in eV above its own minimum, of F_i–F_i(-1) | of F_i–F_i(-2). Brackets mark a point that the curve leaves out, as one charge's electrons are changing their state there or before it, and a dash one that wasn't obtained.", "points": ["-1.10 | -6.16 | 2.613 | (5.748)", "-0.83 | -4.66 | 1.418 | 4.351", "-0.57 | -3.19 | 0.625 | 3.205", "-0.30 | -1.70 | 0.166 | 2.232", "0.00 | 0.00 | 0.000 | 1.353", "0.17 | 0.93 | 0.043 | 0.971", "0.33 | 1.86 | 0.162 | 0.652", "0.50 | 2.79 | 0.342 | 0.391", "0.67 | 3.73 | 0.558 | 0.189", "0.83 | 4.66 | (0.732) | 0.052", "1.00 | 5.59 | (0.820) | 0.000", "1.28 | 7.17 | (1.096) | 0.216", "1.45 | 8.11 | – | 0.663", "1.61 | 9.00 | – | 1.474", "1.75 | 9.78 | – | 2.686"]}, "host_crystal": {"primitive_cell_Å": ["5.0785 5.0785 5.0785", "5.0785 -5.0785 -5.0785", "-5.0785 5.0785 -5.0785"], "supercell_matrix": [[-1, 1, 0], [-1, -1, -2], [-1, -2, -1]], "nearest_image_Å": 14.4, "means_over_directions_in_r²SCAN": {"optical_permittivity": 4.31, "static_permittivity": 10.5, "mean_longitudinal_optical_phonon_meV": 70}, "masses_of_one_band_and_valley_in_HSE06": {"electron": {"density_of_states": 0.22, "harmonic_mean": 0.22}, "hole": {"density_of_states": 5.0, "harmonic_mean": 4.4}}}, "notes_on_the_results": {"notes_with_values_in_HSE06_unless_they_name_another_method": ["In the search for starts this pair at -2 lay above its separated parts at every Fermi level, so there it isn't bound, and would last only while they can't move.", "In HSE06, DD-r²SCAN and HISS the carrier changes its orbital on the defect between the minima. The curves keep to one orbital, so barriers beyond that change are less sure.", "In HSE06, DD-r²SCAN, HISS and r²SCAN an atom moves by over 0.6 Å, so one straight vibration describes the change only roughly."]}, "run_times": ["HSE06 relaxation and search for lower electronic states in our DFT code, 3 runs (162 atoms): 21 to 32 s each on one H100.", "HSE06 in our DFT code: both charges' relaxations, the points of both curves, and the searches for lower electronic states (162 atoms): 263 s on one H100.", "HSE06 relaxation of the perfect supercell, and band edges in the primitive cell, in our DFT code (160 atoms): 18 s on one H200.", "HSE06 electron–phonon couplings with the band edges in our DFT code (162 atoms): 281 s on one H100.", "DD-r²SCAN in our DFT code: both charges' relaxations, the points of both curves, and the searches for lower electronic states (162 atoms): 397 s on one H100.", "DD-r²SCAN relaxation of the perfect supercell, and band edges in the primitive cell, in our DFT code (160 atoms): 16 s on one H100.", "HISS in our DFT code: both charges' relaxations, the points of both curves, and the searches for lower electronic states (162 atoms): 339 s on one H100.", "HISS relaxation of the perfect supercell, and band edges in the primitive cell, in our DFT code (160 atoms): 38 s on one H200.", "r²SCAN in our DFT code: both charges' relaxations, the points of both curves, and the searches for lower electronic states (162 atoms): 1,809 s on 32 vCPUs (Intel Xeon 6975P-C).", "r²SCAN relaxation of the perfect supercell, and band edges in the primitive cell, in our DFT code (160 atoms): 84 s on 32 vCPUs (Intel Xeon)."]}